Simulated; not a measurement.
{"formula": "SrRhCuH6", "space_group": "P312", "property": "effective masses", "method": {"name": "r²SCAN without spin–orbit coupling or phonons, as the bare bands' conductivity masses, averaged over each edge's carriers at 300 K", "program": "The DFT code and BoltzTraP2 26.3.1", "known_error": "We have no test on the edges of a gap that may lie between d levels, whose masses depend strongly on the functional."}, "notes": ["A carrier's mass is the harmonic mean over directions.", "The distance to the next band is the least at one k-point, among the states within 0.1 eV of the edge.", "Coordinates of k are in the reciprocal axes of the conventional cell."], "caution": "Some of these results are doubtful; see the notes after them.", "structure": {"cell": {"a": 4.75, "c": 4.766}, "sites": [["Sr", "1a", 0, 0, 0], ["Rh", "1d", "1/3", "2/3", 0.5], ["Cu", "1f", "2/3", "1/3", 0.5], ["H", "6l", 0.0176, 0.4105, 0.3018]], "relaxed_in": "r²SCAN", "starting_structure": "a calculated one from the Alexandria database"}, "values": {"electron_mass_mₑ": 0.73, "electron_masses_by_direction_mₑ": {"in the ab plane": 0.72, "along c": 0.75}, "electron_density_of_states_mass_mₑ": 1.1, "effective_density_of_conduction_states_at_300_K_per_cm3": 3.1e+19, "conduction_bottom_at": "near k = (0.32, 0.32, 0.43)", "distance_to_the_next_conduction_band_eV": 2.89, "hole_mass_mₑ": 0.6, "hole_masses_by_direction_mₑ": {"in the ab plane": 0.52, "along c": 0.88}, "hole_density_of_states_mass_mₑ": 0.95, "effective_density_of_valence_states_at_300_K_per_cm3": 2.3e+19, "valence_top_at": "near k = (0, 0, 0.41)", "distance_to_the_next_valence_band_eV": 0.0}, "ground_state": {"method": "r²SCAN", "program": "dft", "energy_above_hull_meV_per_atom": 63, "magnetic_order": "none"}, "notes_on_the_results": {"notes": ["The gap of these bands, 0.33 eV, is well under HSE06's with spin–orbit coupling, 1.10, but HSE06 can overstate the gaps of such compounds, so either may be the nearer.", "The remaining notes are on the crystal's structure and ground state.", "In r²SCAN, a gap as narrow as this crystal's is often half the real one, or less."]}, "run_times": {"this_property": ["r²SCAN single point with band energies, 4 runs (9 atoms, 7×7×7 k-mesh): from 11 s (bands at 2 k-points) to 27 s (bands at 172 k-points) on 4 vCPUs (Intel Xeon), summing to 65 s.", "r²SCAN single point with band energies, 2 runs (9 atoms, 7×7×7 k-mesh, bands at 320 k-points): 6 to 8 s each on 16 vCPUs (Intel Xeon).", "BoltzTraP2, band interpolation and Boltzmann transport (9 atoms, 3 bands, 439 irreducible k-points): 12 s on 4 vCPUs (AMD EPYC).", "Together these used 8.9 vCPU-minutes."]}}